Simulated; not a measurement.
{"formula": "Zr6Rh7Al16", "space_group": "Fm-3m", "property": "phonon-limited electrical resistivity", "method": {"name": "An attempt at harmonic phonons and their coupling to the electrons by linear response in r²SCAN, without spin–orbit coupling", "program": "dft", "known_error": "In our tests, several metals that have been made had an imaginary phonon in PBEsol, and of the 48 that didn't, three had one in r²SCAN."}, "notes": ["The run wasn't on the structure given, but on the one to which it relaxes again in r²SCAN without moments."], "caution": "The crystal's structure or ground state is in some doubt; see the notes after the results.", "structure": {"cell": {"a": 12.273}, "sites": [["Zr", "24e", 0.3102, 0, 0], ["Rh", "4a", 0, 0, 0], ["Rh", "24d", 0, 0.25, 0.25], ["Al", "32f", 0.1195, 0.1195, 0.1195], ["Al", "32f", 0.3355, 0.3355, 0.3355]], "relaxed_in": "r²SCAN", "starting_structure": "a calculated one from the Materials Project"}, "values": {"resistivity_300K_microohm_cm": null}, "ground_state": {"method": "r²SCAN", "program": "dft", "energy_above_hull_meV_per_atom": 0, "magnetic_order": "ferromagnetic", "kind_of_order_is_decided_in_this_method": false}, "notes_on_the_results": {"notes": ["No value is given. The ground state has moments, which a run in PBEsol didn't keep, and this calculation is of the crystal without them.", "In r²SCAN it has an imaginary harmonic phonon, of 7.8i meV at q = (1, 0, 0) in the reciprocal axes of the cell that is given. The crystal may distort, or be held by its atoms' own motion, or the functional may be wrong. In that phonon, Zr has 67% of the atoms' mean square displacement, Al 22% and Rh 11%. Of the mean square motion between Zr and its nearest neighbours (Al), 17% is along the bonds and the rest across them.", "The remaining notes are on the crystal's structure and ground state.", "The magnetic order is undecided, since a rougher run with opposed spins, which are slight within the atomic spheres, ended near or below parallel spins and wasn't followed up. DFT often gives a metal weak moments that the real one lacks, so this one's may not be real."]}, "run_times": {"this_property": ["r²SCAN single point (29 atoms, 3×3×3 k-mesh): 14 s on 4 vCPUs (Intel Xeon).", "r²SCAN single point (29 atoms, 6×6×6 k-mesh): 15 s on 16 vCPUs (Intel Xeon).", "r²SCAN relaxation (29 atoms, 5×5×5 k-mesh, 4 steps): 11 s on 16 vCPUs (Intel Xeon).", "r²SCAN DFPT electron–phonon coupling with its ground state, Boltzmann resistivity and Eliashberg equations, stopped early after an imaginary phonon (29 atoms, 108 k-points, 4-point q-mesh): 3.9 min on 60 vCPUs (Intel Xeon).", "Together these used 4.0 vCPU-hours."]}}